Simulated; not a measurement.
{"material": "MnAs on 4H-SiC(0001)", "family": "contacts to silicon carbide", "design": {"semiconductor": "4H-SiC", "face": "(0001)", "contact": "MnAs"}, "method": "Our DFT code. The contact is strained by up to 7% to fit the semiconductor's face, in up to eight orientations. For each, the learned potential PET-MAD searches where the two crystals end and how their outer atoms lie. Cells are ranked by its interface energy plus its energy for straining 1 nm of the contact. The lowest four, of those within 0.4 J/m² of the lowest, are relaxed in r²SCAN with PAW at 480 eV. Each alternates semiconductor and contact, with no vacuum and two interfaces, which are searched separately. Unless the face is polar, its barrier is the mean of the two. The electrostatic potential in the semiconductor's middle places the bulk's HSE06 band edges against r²SCAN's Fermi level, and the result is the mean over the cells. A cell's k-mesh is shifted to leave out the zone's centre and its other high-symmetry points, so that r²SCAN's narrow gap holds the Fermi level back less. VASP supplied the edges' small steps from the k-mesh to the true extrema, and the valence edge's rise by spin–orbit coupling.", "check_against_measurements": {"summary": "This method failed its comparison with measurements on such contacts. Against 8 published barriers of cleanly laid or reacted contacts on bare 6H-SiC, it was 0.39 eV off (root mean square), and 0.18 eV too high on average. Seven more, on oxygen-covered 3C-SiC, were 0.71 eV too low. Over all 15, the difference between two contacts was 0.51 eV off, which is worse than the 0.41 eV of predicting none, and had the right sign in only 12 of 23 pairs that differ by 0.2 eV or more. Most compounds, and interface energies, are unchecked. The calculated gaps are 0.11 to 0.14 eV under the measured ones in Hara's thesis (Kyoto University). So these values are this method's, and aren't known to be a real contact's.", "properties": {}}, "no_result": "1 of its 1 cells gave no result, as their electrons didn't reach self-consistency, their distances or energies were impossible, or their runs were lost.", "run_times": ["structure search with the learned potential PET-MAD (97 atoms): 891 s on 16 vCPUs (Intel Xeon)."]}